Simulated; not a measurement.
{"formula": "LaSc2Cu6", "space_group": "P6/mmm", "property": "orbital make-up of the electronic states", "method": {"name": "r²SCAN, with Löwdin's projections of the states", "program": "our DFT code", "known_error": "In our tests on 61 crystals, our DFT code and VASP agreed within 0.05 eV on a centre and 1 point on a share nine times in ten, but another choice of orbitals often changes a share by 10 to 60% of itself, and typically moves a centre by 0.1 eV, or by 0.3 for an early metal's d and 0.7 for a metal's p."}, "notes": ["Our DFT code projects the states on free atoms' orbitals, made orthogonal by Löwdin's method, and our own script averages over energy, so counts and shares are approximate.", "A shell's centre is the mean energy of the middle 80% of its filled states, over all its element's atoms, and its marks are the means around their 10% and 90% points. Its count includes its share of the bonds, so a formally empty shell has one too.", "Energies are from the Fermi level, and states are counted down to −12 eV, or −17 for La 5d and Sc 3d. A shell may have gaps between its marks, so its centre is a mean and needn't be a level. Weight in a distant band can pull a mark far out, and the centre too.", "Densities of states are of both spins, and are converged to about 5%, except beside narrow peaks and in dips. Those at the Fermi level are averaged over about 0.1 eV, so beside a steep edge they take in its tail.", "The rest of the states lies in shells that aren't named, such as most elements' outer s, or in no orbital, as between the atoms. Most metals' empty p shells aren't projected on, so their neighbours' counts and shares take in part of that weight.", "The d shells of La and Sc are wide enough to take in part of the neighbours' states, so their weight in the filled states and at the Fermi level can be too high.", "The f shell of La is empty in the free atom, so its count is mixed in from other states, and its weight in the filled states and at the Fermi level depends much on the projection."], "structure": {"cell": {"a": 7.3, "c": 3.327}, "sites": [["La", "1a", 0, 0, 0], ["Sc", "2c", "1/3", "2/3", 0], ["Cu", "6k", 0.3409, 0, 0.5]], "relaxed_in": "r²SCAN", "starting_structure": "a calculated one from the Alexandria database"}, "values": {"filled_shells": {"La 5d": {"electrons_per_atom": 2.7, "centre_eV": -2.61, "lower_mark_eV": -5.1, "upper_mark_eV": -0.3}, "La 4f": {"electrons_per_atom": 0.2, "centre_eV": -1.95, "lower_mark_eV": -4.0, "upper_mark_eV": -0.2}, "Sc 3d": {"electrons_per_atom": 1.8, "centre_eV": -1.95, "lower_mark_eV": -4.4, "upper_mark_eV": -0.2}, "Cu 3d": {"electrons_per_atom": 9.7, "centre_eV": -3.22, "lower_mark_eV": -4.1, "upper_mark_eV": -2.3}}, "states_at_the_fermi_level_per_eV_per_atom": 0.7, "mean_states_per_eV_per_atom_in_ranges_from_the_fermi_level": {"−1.5 to 0 eV": 0.46, "−0.3 to 0 eV": 0.65, "0 to 0.3 eV": 0.69, "0 to 1.5 eV": 0.79}, "shares_at_the_fermi_level_percent": {"Sc 3d": 35, "La 5d": 18, "Cu 3d": 8, "La 4f": 3, "the rest": 36}, "states_at_the_fermi_level_per_eV_per_atom_of_its_element": {"La 5d": 1.17, "La 4f": 0.16, "Sc 3d": 1.1, "Cu 3d": 0.088}}, "ground_state": {"method": "r²SCAN", "program": "our DFT code", "energy_above_hull_meV_per_atom": 90, "magnetic_order": "none"}, "notes_on_the_results": {"notes": ["Within 1.5 eV of the Fermi level the density of states, per eV and atom and averaged over about 0.1 eV, is highest (0.97) at +0.90 eV. Within 1.5 eV of the Fermi level it is lowest (0.32) at −0.95 eV."]}, "run_times": {"this_property": ["Our DFT code, r²SCAN single point with density of states (9 atoms, 396 k-points, 2,420-point k-mesh for the density of states): 16 s on 16 vCPUs (Intel Xeon)."]}}